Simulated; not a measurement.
{"formula": "Ca2Rh4AlSi3", "space_group": "P-4m2", "property": "plasma frequency and Fermi velocity", "method": {"name": "r²SCAN", "program": "The DFT code and BoltzTraP2 26.3.1", "known_error": "In our tests on 28 metals, its plasma frequencies missed the measured ones by 13% in the median and were mostly too high, most of all in the magnets Fe and FeSn, at 1.7 and 2.6 times the measured."}, "notes": ["BoltzTraP2 interpolated the bands from 135 irreducible k-points. The sums over the Fermi surface are at 300 K, without spin–orbit coupling. The plasma frequency is Drude's, unscreened. All electrons are taken to have one mean free path λ, which isn't calculated. Correlations that make electrons heavier are left out."], "values": {"plasma_frequency_eV": 4.19, "rms_fermi_velocity_1e5_m_per_s": 5.18, "resistivity_times_mean_free_path_1e-16_ohm_m2": 15.5, "lowest_plasma_frequency_eV": 3.41, "highest_plasma_frequency_eV": 4.53, "resistivity_times_mean_free_path_along_best_axis_1e-16_ohm_m2": 12.7, "resistivity_times_mean_free_path_along_worst_axis_1e-16_ohm_m2": 27.4}, "structure": {"cell": {"a": 4.099, "c": 10.008}, "sites": [["Ca", "2g", 0, 0.5, 0.2473], ["Rh", "1a", 0, 0, 0], ["Rh", "1b", 0.5, 0.5, 0], ["Rh", "2g", 0, 0.5, 0.6355], ["Al", "1c", 0.5, 0.5, 0.5], ["Si", "1d", 0, 0, 0.5], ["Si", "2g", 0, 0.5, 0.8773]], "relaxed_in": "r²SCAN", "starting_structure": "a calculated one from the Alexandria database"}, "ground_state": {"method": "r²SCAN", "program": "dft", "energy_above_hull_meV_per_atom": 53, "magnetic_order": "none"}, "notes_on_the_results": {"notes": ["The plasma frequency is 4.53 eV in the ab plane and 3.41 along c, with a root mean square of 4.19. On their own k-mesh, these sums have 0.42 states per eV and atom at the Fermi level.", "The resistivity times λ is 12.7 × 10⁻¹⁶ Ω m² in the ab plane and 27.4 along c, with a harmonic mean of 15.5."]}, "run_times": {"this_property": ["r²SCAN single point with band energies (10 atoms, 256 k-points, bands at 56 k-points): 21 s on 4 vCPUs (AMD EPYC).", "r²SCAN single point with band energies, 2 runs (10 atoms, 256 k-points): 9 s (bands at 135 k-points) and 25 s (bands at 320 k-points) on 16 vCPUs (AMD EPYC).", "BoltzTraP2, band interpolation and Boltzmann transport, 2 runs (10 atoms, 9 bands): 4 s (56 irreducible k-points) and 4 s (135 irreducible k-points) on 4 vCPUs (Intel Xeon).", "Together these used 11 vCPU-minutes."]}}